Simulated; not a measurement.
{"formula": "K4Y3USe8", "space_group": "R-3m", "property": "electric field gradients and quadrupole couplings", "method": {"name": "r²SCAN+rVV10", "program": "dft", "known_error": "In our tests on 74 crystals, none a known magnet or with a U, 83 quadrupole couplings lay typically 10% from the measured ones, but small ones can be far off, and in four salts with nearly degenerate d orbitals Fe's Mössbauer splittings were mostly 1.6 to 3 times too large."}, "notes": ["The gradients are for atoms at rest. Vzz is the tensor's principal value of largest size. A coupling is the size of eQVzz/h, for the isotope's tabulated quadrupole moment Q (Stone, IAEA, INDC(NDS)-0833, 2021). A site's number counts its element's sites in the structure's order.", "Spin–orbit coupling is left out, which can move the gradients at and beside U. In our tests it moved some heavy elements' by next to nothing, and Bi's in Bi₂Se₃ by over half.", "The gradients are those of the magnetic state, whose order, uneven filling of the orbitals or slight distortion can give a site a gradient or an asymmetry that the structure's symmetry forbids. Where it makes a site's atoms differ, the largest is given. An NQR line leaves out the hyperfine field of that order, which would split it.", "The remaining notes are on the crystal's structure and ground state.", "A partly filled 5f shell has several states in r²SCAN, and a calculation can end in one that is up to 0.1 eV per atom above the lowest, with another gap and another ranking of the magnetic orders.", "The ground state's moments on uranium are the spins alone, without the orbital moments that spin–orbit coupling brings. The real moments on uranium, and their order, may be quite different, or they may vanish.", "r²SCAN puts the filled 5f levels of uranium too high and the empty ones too low, so the real gap may be much wider than r²SCAN's.", "The ground state's two gaps alone don't show whether spin–orbit coupling has inverted the bands.", "With spin–orbit coupling a gap in r²SCAN+rVV10 is usually too narrow, unless the bands are inverted, so it needn't be nearer the real one than the gap without.", "r²SCAN+rVV10 can choose the wrong magnetic order, or give one to a crystal that really has none."], "caution": "The crystal's structure or ground state is in some doubt; see the notes after the results.", "structure": {"cell": {"a": 8.416, "c": 22.697}, "sites": [["K", "3a", 0, 0, 0], ["K", "9e", 0.5, 0, 0], ["Y", "9d", 0.5, 0, 0.5], ["U", "3b", 0, 0, 0.5], ["Se", "6c", 0, 0, 0.2358], ["Se", "18h", 0.1637, 0.8363, 0.0966]], "relaxed_in": "r²SCAN+rVV10", "starting_structure": "a calculated one from the Alexandria database"}, "values": {"sites": {"K1": {"Vzz_1e21_V_per_m2": -1.54, "asymmetry": 0.0, "Vzz_axis": "along c", "isotope": "39K", "quadrupole_coupling_size_MHz": 2.24, "highest_NQR_line_MHz": 1.12}, "K2": {"Vzz_1e21_V_per_m2": -1.31, "asymmetry": 0.06, "Vzz_axis": "along c", "isotope": "39K", "quadrupole_coupling_size_MHz": 1.91, "highest_NQR_line_MHz": 0.955}, "Y": {"Vzz_1e21_V_per_m2": 1.22, "asymmetry": 0.32}, "U": {"Vzz_1e21_V_per_m2": null}, "Se1": {"Vzz_1e21_V_per_m2": -0.54, "asymmetry": 0.0}, "Se2": {"Vzz_1e21_V_per_m2": -2.47, "asymmetry": 0.28}}}, "ground_state": {"method": "r²SCAN+rVV10", "program": "dft", "energy_above_hull_meV_per_atom": 6, "magnetic_order": "ferromagnetic", "kind_of_order_is_decided_in_this_method": false}, "notes_on_the_results": {"notes": ["In 10²¹ V/m², Vzz comes out as +5.14 (asymmetry 0.00) at U. That isn't given as a value, since the f shell may be partly filled, and this calculation can't be relied on for which of its orbitals are filled.", "The remaining notes are on the crystal's structure and ground state.", "The magnetic order is undecided, since the lowest states are too close to rank with confidence. The spins lie 8.4 Å or more apart and hardly couple, so they would be paramagnetic at all but the lowest temperatures.", "The gap depends on the order: in r²SCAN+rVV10 and on the same k-points, another state, with opposed spins and no net moment, has a gap that is 0.07 eV wider."]}, "run_times": {"this_property": ["r²SCAN+rVV10 single point with electric field gradients (16 atoms, 98 k-points, spin-polarised): 47 s on 16 vCPUs (Intel Xeon)."]}}